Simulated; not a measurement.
{"subject": "Diffusion of one Cr adatom on Si(111), with one H on each top Si atom", "series": ["Adatoms on Si(111), with one H on each top Si atom, in which the adatom changes"], "substrate": "The cell has H₁₈Si₅₄ and one adatom, in 11.53 × 11.53 Å at 120°, and is 25.5 Å high. The slab was cut from the bulk crystal, with 3 bilayers and an H-capped back. The lowest bilayer and its H are held. Its lattice constants are r²SCAN+rVV10's. The clean slab was relaxed in each semilocal method, also from one random shake, which found nothing lower by over 0.02 eV.", "method": {"r²SCAN+rVV10": "Plane-wave PAW in the DFT code, with a cutoff of 510 eV (the middle of a smooth one), 2 × 2 k-points centred on Γ, Gaussian smearing of 0.01 eV extrapolated to zero, and a dipole correction. Spin is collinear, with a free moment. Each site and saddle is converged to 0.03 eV/Å on DFT's own forces, and each saddle's DFT curvature along its path is negative or nearly zero, unless a doubt says otherwise. Forces had an SCF tolerance of 1e-6 eV an atom, which is looser than the default. Each energy had the default, and the program's search for lower electronic states.", "rev-vdW-DF2": "Converged in the same way in the same cell, with a cutoff of 510 eV. r²SCAN+rVV10's points didn't give its barriers, so it had a search of its own, from those paths.", "PBEsol": "Converged in the same way in the same cell, with a cutoff of 510 eV. Its points began at r²SCAN+rVV10's, and it had no search of its own for other sites or paths.", "HSE06+D3(BJ)": "Single points on r²SCAN+rVV10's structures, at 510 eV, with the search for lower electronic states. D3 has its published weights, under which its coefficients can jump along a path, so the barriers are HSE06's without it. Only each route's highest saddle was repeated.", "search": "The learned potential PET-OMat-S v1.0.0, corrected to this case's 14 r²SCAN+rVV10 points, proposed the structures. From 8 unlike places it found 3 sites and traced 1 path between sites. Exchange with the surface's atoms isn't covered. Every energy here is DFT's, but which sites a saddle joins, and the stability of each point in other directions, rest on that corrected potential. Two uncorrected potentials also relaxed starts on and between the surface's caps. DFT tried 1 proposal of theirs, which gave no site under the lowest until then. Routes that stop at a minimum beneath the surface weren't sought.", "left_out": "The energies have no zero-point or thermal part, and no spin–orbit coupling. The cell is neutral, and the surface has no defects but those named."}, "known_errors": ["Against 87 measured barriers on flat faces, mostly of metals, r²SCAN+rVV10's median error is 26% (0.08 eV), more often too high than too low, which misses our mark of 20%. Between cases that share an adatom or a substrate and differ by over 0.1 eV, it has the right order in 169 of 186 pairs, with a mean error of 47% of the mean difference. The measurements have errors too, and those of different laboratories sometimes differ severalfold. Only 9 of them aren't on metals (Ge(001), Si(001), TiO2(110), graphene), and there the median error is 31% (0.09 eV), or 26% in PBEsol.", "Against 26 measured adsorption energies of metal atoms, nearly all on metals, r²SCAN+rVV10's median error is 26% (0.53 eV; always guessing the measured median gives 15%), and it binds too strongly in 21. That misses our mark of 10%.", "A harder search from other starts, begun on another potential, was made for 19 random cases of this sort (4 slower ones, on the less symmetric faces above all, had not ended, and may do worse). It changed 1 of 18 barriers by over 0.03 eV (+0.12 eV), and 3 more had a value in only one of the searches. Rearranged structures are only met by chance, and it met one over 0.1 eV below the usual search's lowest in 4 of those cases. In one its lowest site was 0.1 eV (3%) lower.", "Thicker or wider slabs of this sort weren't tried with an adatom."], "meanings": "An adsorption energy is from the clean slab and the free atom, and is negative where the atom binds. A barrier for hopping is the highest saddle on the lowest route that was found from the adatom's lowest site to a copy of it, less that site's energy. A structure counts as rearranged, and not as a site, if an atom of the slab has left its place, or if the adatom lies over 2 Å below where it would touch the slab from above (by covalent radii). Hydrogen isn't counted in that height, and at a site the hydrogens may have turned, and one may have left its atom, by up to 4.2 Å.", "doubts": ["Some of these results are doubtful; see the notes after them."], "energies_eV": {"barrier for hopping, in the easiest direction": {"r²SCAN+rVV10": 0.188, "rev-vdW-DF2": 0.21, "PBEsol": 0.299, "HSE06": 0.11}, "adsorption energy at the search's lowest site, which is only metastable": {"r²SCAN+rVV10": -0.991, "rev-vdW-DF2": -1.093, "PBEsol": -1.701, "HSE06+D3(BJ)": -0.967}, "adsorption energy in a structure with a surface bond to H opened": {"r²SCAN+rVV10": -1.046, "rev-vdW-DF2": -1.217, "PBEsol": -1.723}}, "agreement_between_methods": ["The barrier for hopping spans 0.189 eV among these 4 methods, or 94% of their mean size.", "The adsorption energy spans 0.734 eV among these 4 methods, or 62% of their mean size.", "The adsorption energy in a structure with a surface bond to H opened spans 0.677 eV among these 3 methods, or 51% of their mean size.", "They agree on the sign of each energy that more than one of them gives."], "rates_per_second": {"about": "At 25, 100, 250 and 400 °C, for crossing one copy of that saddle from the site that its barrier counts from, by transition-state theory with no tunnelling or recrossing. Every method takes r²SCAN+rVV10's prefactors, which treat the adatom alone, on a held slab, as a quantum harmonic oscillator. The prefactors haven't been checked against measurements, and an error of 0.1 eV in a barrier changes a rate 49-fold at 25 °C and 5.6-fold at 400 °C.", "hopping, in the easiest direction": {"prefactor": "2.0e12, 2.0e12, 2.0e12, 2.0e12 (from vibrations of 3.4, 4.2 and 4.2 THz at the site, and 4.7 and 6.4 THz across the saddle)", "note": "The barrier is under 3 kT from 250 °C in HSE06. The motion is then no longer by separate hops, and the rate is only a scale.", "r²SCAN+rVV10": "1.3e9, 5.9e9, 3.2e10, 8.0e10", "rev-vdW-DF2": "5.7e8, 3.0e9, 1.9e10, 5.5e10", "PBEsol": "1.8e7, 1.9e8, 2.7e9, 1.2e10", "HSE06": "2.8e10, 6.6e10, 1.8e11, 3.1e11", "fastest_over_slowest": "1.6e3, 3.6e2, 66, 26"}}, "routes_in_r²SCAN+rVV10": {"barrier for hopping, in the easiest direction": "Routes of this height span the whole plane. On the corrected potential one of them has 2 moves, of 2.2 and 2.2 Å, and advances by (3.8, 0.0) Å."}, "sites_and_saddles_in_r²SCAN+rVV10": {"lowest site": {"nearest_neighbours_A": "3 H at 2.06, 3 Si at 2.56, 3 Si at 2.94", "height_over_the_clean_slab's_outermost_atom_A": -0.41, "most_displaced_atom_of_the_slab": "H, by 0.21 Å", "adatom's_Bader_charge_e": 0.83, "adatom's_Hirshfeld_moment_muB": 4.18, "cell's_moment_muB": 4.5, "atoms_around_the_adatom_A": "Cr 0.00 0.00 0.00; H 1.76 1.01 0.33; H -1.76 1.01 0.33; H 0.00 -2.03 0.33; Si 1.95 1.12 -1.22; Si -1.95 1.12 -1.22; Si 0.00 -2.25 -1.22; Si 0.00 2.24 -1.91; Si 1.94 -1.12 -1.91; Si -1.94 -1.12 -1.91"}, "saddle of the hop": {"energy_over_the_lowest_site_eV": 0.188, "nearest_neighbours_A": "2 H at 1.87, 2 Si at 2.57, 1 Si at 2.59", "height_over_the_clean_slab's_outermost_atom_A": -0.02, "most_displaced_atom_of_the_slab": "Si, by 0.19 Å", "adatom's_Hirshfeld_moment_muB": 4.34, "cell's_moment_muB": 4.0, "highest_filled_and_lowest_empty_level_at_the_sampled_k_points_from_the_vacuum_eV": {"HSE06+D3(BJ)": [-3.02, -2.92]}, "adatom's_rough_share_of_the_motion_along_the_path": 0.91, "atoms_around_the_adatom_A": "Cr 0.00 0.00 0.00; H -1.87 -0.01 -0.06; H 1.87 -0.01 -0.06; Si -1.96 -0.02 -1.66; Si 1.96 -0.02 -1.66; Si 0.00 1.12 -2.33; H 0.00 3.23 0.00; H 0.00 -3.28 0.01; Si 0.00 3.32 -1.50; Si 0.00 -3.32 -1.49; Si -1.93 -2.27 -2.27; Si 1.94 -2.27 -2.27"}, "other site 1": {"energy_over_the_lowest_site_eV": 0.028, "nearest_neighbours_A": "3 H at 1.94, 1 Si at 2.43, 3 Si at 2.69", "height_over_the_clean_slab's_outermost_atom_A": -0.07, "most_displaced_atom_of_the_slab": "H, by 0.28 Å", "adatom's_Bader_charge_e": 0.81, "adatom's_Hirshfeld_moment_muB": 4.16, "cell's_moment_muB": 4.0, "atoms_around_the_adatom_A": "Cr 0.00 0.00 0.00; H 1.68 -0.97 0.00; H 0.00 1.94 0.00; H -1.68 -0.97 0.00; Si 0.00 0.00 -2.43; Si 0.00 2.19 -1.56; Si 1.89 -1.10 -1.56; Si -1.90 -1.09 -1.56"}, "structure with a surface bond to H opened": {"found": "Apart from the search, by a relaxation that began with the atom inside such a bond. Here one Si–H bond has gone from 1.50 to 3.37 Å, with that H 1.64 Å from the adatom. Any other method relaxed this structure.", "nearest_neighbours_A": "1 H at 1.64, 2 H at 2.08, 1 Si at 2.49, 1 Si at 2.57, 2 Si at 2.83", "height_over_the_clean_slab's_outermost_atom_A": 0.14, "most_displaced_atom_of_the_slab": "H, by 2.27 Å, with its neighbours 1 Cr at 1.64 Å", "adatom's_Hirshfeld_moment_muB": 3.74, "atoms_around_the_adatom_A": "Cr 0.00 0.00 0.00; H 0.02 0.52 1.55; H -1.70 -1.18 -0.18; H 1.70 -1.19 -0.18; Si 0.00 2.01 -1.47; Si 0.00 -0.10 -2.57; Si -1.87 -1.26 -1.71; Si 1.87 -1.26 -1.71"}}, "in_the_other_searches": {"rev-vdW-DF2": {"lowest site": {"nearest_neighbours_A": "3 H at 1.90, 1 Si at 2.40, 1 Si at 2.62, 2 Si at 2.64", "size_of_the_adatom's_moment_muB": 3.81}, "saddle of the easiest hop": {"nearest_neighbours_A": "2 H at 1.87, 2 Si at 2.54, 1 Si at 2.58", "size_of_the_adatom's_moment_muB": 4.13}}}, "clean_surface": {"band_edges_on_a_Γ_centred_3x3_mesh_from_the_vacuum_eV": {"r²SCAN+rVV10": [-4.92, -3.63], "HSE06+D3(BJ)": [-5.15, -3.44]}, "the_same_at_the_k_points_of_the_adatom's_runs,_which_can_miss_the_edges": {"r²SCAN+rVV10": [-4.92, -3.63], "HSE06+D3(BJ)": [-5.15, -3.44]}}, "free_atom": {"moment_muB": {"r²SCAN+rVV10": 6.0, "rev-vdW-DF2": 6.0, "PBEsol": 6.0, "HSE06+D3(BJ)": 6.0}}, "notes_on_the_results": {"doubts": ["The search's lowest site opens no bond of the surface's caps. A separate start, with the atom inside one of the surface's bonds to H, ended with one Si–H bond open, 0.06 eV lower in r²SCAN+rVV10. So any barriers are those of a metastable adatom, and the barrier to that reaction wasn't calculated.", "In r²SCAN+rVV10 the lowest site has partly filled or nearly touching levels, so the energy and moment there may depend on the cell and the k-mesh, and no polaron was sought.", "For the saddle of the hop, the program warned in HSE06+D3(BJ) that the gap may close between the k-points.", "In HSE06+D3(BJ) the lowest site has partly filled or nearly touching levels, so the energy and moment there may depend on the cell and the k-mesh, and no polaron was sought."]}, "run_times": ["r²SCAN+rVV10 relaxation of a clean slab (72 atoms): 49 s on 16 vCPUs (AMD EPYC).", "search for sites and paths on the learned potential PET-OMat-S v1.0.0 (73 atoms): 102 s on 8 vCPUs (AMD EPYC).", "r²SCAN+rVV10 single points that steer the search in the DFT code, 4 runs (73 atoms): 140 to 446 s each on 16 vCPUs (Intel Xeon, Intel Xeon 6975P-C).", "search for sites and paths on the learned potential PET-OMat-S v1.0.0, corrected to the DFT points so far, 6 runs (73 atoms): 66 to 388 s each on 8 vCPUs (AMD EPYC).", "r²SCAN+rVV10 points that settle a minimum, and its search for lower states, in the DFT code, 2 runs (73 atoms): 202 to 209 s each on 16 vCPUs (AMD EPYC, Intel Xeon 6975P-C).", "r²SCAN+rVV10 points that settle a saddle, and its search for lower states, in the DFT code (73 atoms): 532 s on 16 vCPUs (Intel Xeon).", "search for sites between the caps, on the learned potential PET-OMat-S v1.0.0 (73 atoms): 38 s on 16 vCPUs (AMD EPYC).", "search for sites between the caps, on the learned potential PET-MAD-S v1.6.0 (73 atoms): 59 s on 16 vCPUs (AMD EPYC).", "r²SCAN+rVV10 single point of a clean slab, with the search for lower states, in the DFT code (72 atoms): 60 s on 16 vCPUs (AMD EPYC).", "r²SCAN+rVV10 states of a free atom in the DFT code (1 atoms): 31 s on 8 vCPUs (AMD EPYC).", "r²SCAN+rVV10 single point of a clean slab, for its band edges, in the DFT code (72 atoms): 6 s on one H200.", "r²SCAN+rVV10 points that settle a minimum, and its search for lower states, in the DFT code (73 atoms): 59 s on one H100.", "rev-vdW-DF2 relaxation of a clean slab, 2 runs (72 atoms): 23 to 64 s each on 16 vCPUs (AMD EPYC).", "rev-vdW-DF2 points that settle a minimum, and its search for lower states, in the DFT code (73 atoms): 32 s on one H100.", "PBEsol relaxation of a clean slab, 2 runs (72 atoms): 12 to 44 s each on 16 vCPUs (AMD EPYC).", "PBEsol points that settle a minimum, and its search for lower states, in the DFT code (73 atoms): 65 s on one H100.", "r²SCAN+rVV10 single points for the adatom's vibrations in the DFT code, 2 runs (73 atoms): 244 to 260 s each on 16 vCPUs (AMD EPYC 9755, Intel Xeon 6975P-C).", "rev-vdW-DF2 single point of a clean slab, with the search for lower states, in the DFT code (72 atoms): 39 s on 16 vCPUs (AMD EPYC).", "rev-vdW-DF2 states of a free atom in the DFT code (1 atoms): 26 s on 8 vCPUs (AMD EPYC).", "rev-vdW-DF2 points that settle a minimum, and its search for lower states, in the DFT code, 2 runs (73 atoms): 130 to 2,222 s each on 16 vCPUs (Intel Xeon).", "rev-vdW-DF2 points that settle a saddle, and its search for lower states, in the DFT code (73 atoms): 154 s on 16 vCPUs (Intel Xeon).", "rev-vdW-DF2 single points that steer the search in the DFT code, 3 runs (73 atoms): 38 to 113 s each on 16 vCPUs (AMD EPYC, Intel Xeon).", "PBEsol single point of a clean slab, with the search for lower states, in the DFT code (72 atoms): 54 s on 16 vCPUs (AMD EPYC).", "PBEsol states of a free atom in the DFT code (1 atoms): 13 s on 8 vCPUs (AMD EPYC).", "PBEsol points that settle a minimum, and its search for lower states, in the DFT code, 2 runs (73 atoms): 293 to 427 s each on 16 vCPUs (Intel Xeon).", "PBEsol points that settle a saddle, and its search for lower states, in the DFT code (73 atoms): 303 s on 16 vCPUs (Intel Xeon).", "HSE06+D3(BJ) single point of a clean slab, with the search for lower states, in the DFT code (72 atoms): 23 s on one H100.", "HSE06+D3(BJ) states of a free atom in the DFT code (1 atoms): 27 s on 8 vCPUs (AMD EPYC).", "HSE06+D3(BJ) single point of a clean slab, for its band edges, in the DFT code (72 atoms): 10 s on one H100.", "HSE06+D3(BJ) single points, with the search for lower states, in the DFT code (73 atoms): 53 s on one H100."]}